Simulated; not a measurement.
{"formula": "ThZrF8", "space_group": "P2_1/c", "property": "effective masses", "method": {"name": "r²SCAN without spin–orbit coupling or phonons, as the bare bands' conductivity masses, averaged over each edge's carriers at 300 K", "program": "The DFT code and BoltzTraP2 26.3.1"}, "notes": ["A carrier's mass is the harmonic mean over directions.", "The distance to the next band is the least at one k-point, among the states within 0.1 eV of the edge.", "A density-of-states mass gives the effective density of states at 300 K, and can lie under the conductivity mass where a band isn't parabolic.", "Values are capped at 50 mₑ. A heavier mass is only rough, and the interpolation's noise can make it far too light.", "In reality an actinide's 5f bands are much changed by spin–orbit coupling and by correlation, which are left out, so the figures for any edge that is made of them are only a rough guide.", "Coordinates of k are in the reciprocal axes of the conventional cell.", "The remaining notes are on the crystal's structure and ground state.", "The gap of a halide in r²SCAN is typically 25 to 35% too narrow, by our tests."], "caution": "Some of these results are doubtful; see the notes after them.", "structure": {"cell": {"a": 8.264, "b": 8.557, "c": 16.435, "beta": 100.74}, "sites": [["Th", "4e", 0.1657, 0.0971, 0.3892], ["Th", "4e", 0.2782, 0.5926, 0.3221], ["Zr", "4e", 0.205, 0.2236, 0.1358], ["Zr", "4e", 0.3256, 0.7353, 0.5789], ["F", "4e", 0.0276, 0.635, 0.3752], ["F", "4e", 0.0453, 0.0903, 0.5949], ["F", "4e", 0.0485, 0.6095, 0.2209], ["F", "4e", 0.0805, 0.7222, 0.0743], ["F", "4e", 0.1608, 0.1433, 0.8513], ["F", "4e", 0.2267, 0.5134, 0.5994], ["F", "4e", 0.2331, 0.2447, 0.5148], ["F", "4e", 0.2322, 0.6408, 0.8362], ["F", "4e", 0.2443, 0.1256, 0.2513], ["F", "4e", 0.2723, 0.5708, 0.0028], ["F", "4e", 0.2929, 0.0903, 0.7111], ["F", "4e", 0.3379, 0.6331, 0.4684], ["F", "4e", 0.3459, 0.7146, 0.2007], ["F", "4e", 0.4551, 0.1326, 0.4094], ["F", "4e", 0.4576, 0.2062, 0.1466], ["F", "4e", 0.4784, 0.0882, 0.8765]], "relaxed_in": "r²SCAN", "starting_structure": "a calculated one from the Materials Project"}, "values": {"electron_mass_mₑ": 9.4, "electron_masses_by_direction_mₑ": {"along b": 3.3, "at 2° from a": "over 50", "at 2° from the normal to the ab plane": "over 50"}, "electron_density_of_states_mass_mₑ": 15, "effective_density_of_conduction_states_at_300_K_per_cm3": 1.4e+21, "conduction_bottom_at": "Γ", "distance_to_the_next_conduction_band_eV": 0.0, "hole_mass_mₑ": 13, "hole_masses_by_direction_mₑ": {"along a": 6.7, "along b": 12, "normal to the ab plane": "over 50"}, "hole_density_of_states_mass_mₑ": 11, "effective_density_of_valence_states_at_300_K_per_cm3": 9.2e+20, "valence_top_at": "zone-boundary point k = (0.5, 0.5, 0)", "distance_to_the_next_valence_band_eV": 0.0}, "ground_state": {"method": "r²SCAN", "program": "dft", "energy_above_hull_meV_per_atom": 0, "magnetic_order": "none"}, "notes_on_the_results": {"notes": ["Electrons, whose edge lies at Γ: 3.31 mₑ along b, 88 at 2° from a and 150 at 2° from the normal to the ab plane, with a harmonic mean of 9.38. Their density-of-states mass, with all bands and valleys, is 14.8 mₑ. At the edge's own wavevector, the next band lies 0.01 eV higher. Among the states within 0.1 eV of the edge, that vertical distance falls to zero.", "Holes, whose edge lies at the zone-boundary point k = (0.5, 0.5, 0): 6.66 mₑ along a, 12.0 along b and 230 normal to the ab plane, with a harmonic mean of 12.6. Their density-of-states mass, with all bands and valleys, is 11.1 mₑ. Two bands meet at the edge, to within 5 meV."], "on_the_method": {"known_error": "We have no test on bands as narrow as its electrons' and holes', whose masses depend strongly on the functional, and whose real carriers often hop as small polarons."}}, "run_times": {"this_property": ["r²SCAN single point with band energies, 8 runs (80 atoms, 12 k-points): from 12 s (bands at 2 k-points) to 6.5 min (bands at 160 k-points) on 16 vCPUs, summing to 22 min.", "BoltzTraP2, band interpolation and Boltzmann transport (80 atoms, 40 bands, 128 irreducible k-points): 8 s on 4 vCPUs (AMD EPYC).", "Together these used 5.8 vCPU-hours."]}}